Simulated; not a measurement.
{"formula": "Ag2ZnI4", "space_group": "Pmn2_1", "property": "surface energy and band edges", "of": {"face": "(1 1 0)", "termination": "Zn, with I at 0.20 Å beneath it as cut"}, "method": {"name": "r²SCAN+rVV10 on a slab, with HSE06 for the band edges that are marked so", "program": "dft", "known_error": "In our tests on ten faces, ionisation energies were on average 0.4 eV off in HSE06 and 0.8 in r²SCAN, and up to 1.1 and 1.7 too low (MgO), and seven faces' affinities 0.3 and 0.4 eV off on average, and up to 0.9 and 1.2; the surface energy is untested."}, "notes": ["The cut breaks 4.7 Ag–I (2.83 Å) and 2.4 Zn–I (2.62 Å) bonds per nm², for the two new faces together.", "The slab is bare and stoichiometric. A learned potential (PET-OMat) chose its cut and starting positions, from which r²SCAN+rVV10 relaxed it, with its middle held. A reconstruction may have been missed.", "The remaining notes are on the crystal's structure and ground state.", "r²SCAN+rVV10 puts Cu's and Ag's filled d levels too high, so such a compound's gap is typically 1 to 2 eV too narrow, and can close.", "With spin–orbit coupling a gap in r²SCAN+rVV10 is usually too narrow, so it needn't be nearer the real one than the gap without."], "caution": "Some of these results are doubtful; see the notes after them.", "values": {"surface_energy_J_per_m2": 0.27, "ionisation_energy_eV": 6.08, "electron_affinity_eV": 3.56, "ionisation_energy_hse06_eV": 6.52, "electron_affinity_hse06_eV": 3.32, "gap_at_face_eV": 2.52, "tensile_surface_stress_averaged_over_directions_N_per_m": 0.2, "outer_atoms_move_out_from_slab_middle_A": {"Zn": -0.69}}, "structure": {"cell": {"a": 8.817, "b": 7.617, "c": 7.245}, "sites": [["Ag", "4b", 0.2451, 0.1829, 0], ["Zn", "2a", 0, 0.6758, 0.0072], ["I", "2a", 0, 0.3639, 0.1619], ["I", "2a", 0, 0.6407, 0.6486], ["I", "4b", 0.2525, 0.8264, 0.1117]], "relaxed_in": "r²SCAN+rVV10", "starting_structure": "a calculated one from the Materials Project", "slab": {"atoms": 42, "thickness_A": 17.3, "surface_cell": {"a": 7.25, "b": 11.65, "gamma": 90.0}}}, "ground_state": {"method": "r²SCAN+rVV10", "program": "dft", "energy_above_hull_meV_per_atom": 7, "magnetic_order": "none"}, "notes_on_the_results": {"notes": ["Relaxing forms new Ag–Ag bonds of 3.13 Å.", "It moves Ag atoms by up to 1.3 Å, so the values are of a face that has rearranged, and may no longer end as it was cut.", "The values leave out spin–orbit coupling, which takes the crystal's gap from 2.52 to 2.28 eV, and can move both band edges.", "Another cut of this face gives 0.2 J/m²."]}, "run_times": {"this_property": ["The learned potential PET-OMat, first guess at the structure, which DFT may not use (14 atoms): 9 s on 4 vCPUs (AMD EPYC).", "The learned potential PET-OMat, screening and relaxations of candidate slabs, 3 runs (at most 128 atoms): from 53 s (1 face) to 6.9 min (13 faces) on 16 vCPUs (AMD EPYC), summing to 8.9 min.", "r²SCAN+rVV10 relaxation in a fixed cell, 11 runs (cell with vacuum): from 28 s (42 atoms, 6 k-points, 5 steps) to 4.2 min (56 atoms, 6 k-points, 8 steps) on 16 vCPUs, summing to 17 min.", "r²SCAN+rVV10 single point, 11 runs (cell with vacuum): from 33 s (28 atoms, 9 k-points) to 93 s (56 atoms, 6 k-points) on 16 vCPUs (Intel Xeon), summing to 9.1 min.", "r²SCAN+rVV10 single point, 9 runs: from 32 s (14 atoms, 36 k-points) to 91 s (28 atoms, 9 k-points, cell with vacuum) on 4 vCPUs (Intel Xeon), summing to 10 min.", "r²SCAN+rVV10 single point with band energies, 5 runs (42 atoms, cell with vacuum): from 1.9 min (9 k-points, bands at 16 k-points) to 3.4 min (9 k-points, bands at 20 k-points) on 16 vCPUs (Intel Xeon), summing to 13 min.", "r²SCAN+rVV10 single point with band energies, 2 runs (14 atoms, bands at 1 k-point): 35 s (24 k-points) and 41 s (3×3×3 k-mesh) on 4 vCPUs (Intel Xeon).", "HSE06 single point, 5 runs: from 55 s (14 atoms, 24 k-points) to 2.2 min (28 atoms, 4 k-points, cell with vacuum) on 16 vCPUs (Intel Xeon), summing to 9.0 min.", "Together these used 16 vCPU-hours.", "These runs were for 6 cuts of its faces together."]}}